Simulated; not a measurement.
{"formula": "CaPu2B10O19", "space_group": "C2", "property": "effective masses", "method": {"name": "r²SCAN without spin–orbit coupling or phonons, as the bare bands' conductivity masses, averaged over each edge's carriers at 300 K", "program": "The DFT code and BoltzTraP2 26.3.1"}, "notes": ["A carrier's mass is the harmonic mean over directions.", "The distance to the next band is the least at one k-point, among the states within 0.1 eV of the edge.", "A density-of-states mass is that of one band with both spins which would hold as many carriers.", "The moments are held in their order, which a real crystal may have lost at 300 K. Another order, even of nearly the same energy, can halve or double a heavy mass.", "Values are capped at 50 mₑ. A heavier mass is only rough, and the interpolation's noise can make it far too light.", "In reality an actinide's 5f bands are much changed by spin–orbit coupling and by correlation, which are left out, so the figures for any edge that is made of them are only a rough guide.", "Coordinates of k are in the reciprocal axes of the conventional cell.", "The remaining notes are on the crystal's structure and ground state.", "A partly filled 5f shell has several states in r²SCAN, and a calculation can end in one that is up to 0.1 eV per atom above the lowest, with another gap and another ranking of the magnetic orders.", "r²SCAN puts the filled 5f levels of plutonium too high and the empty ones too low, so the real gap may be much wider than r²SCAN's, as it was by 1.5 to 2 eV in our tests of three dioxides.", "With spin–orbit coupling a gap in r²SCAN is usually too narrow, so it needn't be nearer the real one than the gap without.", "r²SCAN can choose the wrong magnetic order, or give one to a crystal that really has none."], "caution": "Some of these results are doubtful; see the notes after them.", "values": {"electron_mass_mₑ": "over 50", "electron_masses_by_direction_mₑ": {"along a": "over 50", "along b": "over 50", "normal to the ab plane": "over 50"}, "electron_density_of_states_mass_mₑ": 15, "effective_density_of_conduction_states_at_300_K_per_cm3": 1.4e+21, "conduction_bottom_at": "Γ", "distance_to_the_next_conduction_band_of_its_spin_eV": 0.0, "distance_to_the_conduction_bottom_of_the_other_spin_eV": 1.64, "hole_mass_mₑ": "over 50", "hole_masses_by_direction_mₑ": {"along c": "over 50", "along b": "over 50", "along a": "over 50"}, "hole_density_of_states_mass_mₑ": 18, "effective_density_of_valence_states_at_300_K_per_cm3": 1.9e+21, "valence_top_at": "zone-boundary point k = (0, 0, 0.5)", "distance_to_the_next_valence_band_of_its_spin_eV": 0.01, "distance_to_the_valence_top_of_the_other_spin_eV": 2.76}, "structure": {"cell": {"a": 10.93, "b": 6.527, "c": 9.064, "beta": 91.56}, "sites": [["Ca", "2a", 0, 0.0065, 0], ["Pu", "4c", 0.16, 0.1974, 0.6431], ["B", "4c", 0.0411, 0.5139, 0.3408], ["B", "4c", 0.0693, 0.8838, 0.3742], ["B", "4c", 0.113, 0.7536, 0.7711], ["B", "4c", 0.1754, 0.2049, 0.2931], ["B", "4c", 0.2327, 0.2126, 0.0275], ["O", "2b", 0, 0.9574, 0.5], ["O", "4c", 0.0126, 0.9001, 0.755], ["O", "4c", 0.0721, 0.3124, 0.3706], ["O", "4c", 0.0711, 0.5444, 0.7213], ["O", "4c", 0.1152, 0.6686, 0.3881], ["O", "4c", 0.1453, 0.1938, 0.1362], ["O", "4c", 0.147, 0.7445, 0.9288], ["O", "4c", 0.182, 0.0024, 0.3634], ["O", "4c", 0.1923, 0.1903, 0.8875], ["O", "4c", 0.2139, 0.8211, 0.6813]], "relaxed_in": "r²SCAN", "starting_structure": "a guess, made by putting other elements into another crystal's structure, and relaxing or resizing it with learned potentials"}, "ground_state": {"method": "r²SCAN", "program": "dft", "energy_above_hull_meV_per_atom": 0, "magnetic_order": "ferromagnetic", "kind_of_order_is_decided_in_this_method": false}, "notes_on_the_results": {"notes": ["The conduction band comes within 0.02 eV of its bottom at the zone-boundary point k = (0, 0, 0.5) too.", "Electrons, whose edge lies at Γ: 61 mₑ along a, 76 along b and 2400 normal to the ab plane, with a harmonic mean of 100. Their band comes within 0.02 eV of that edge at the zone-boundary point k = (0, 0, 0.5), where the gap counts as direct. Their density-of-states mass, that of one band with both spins which would hold as many carriers as all their valleys do, is 14.8 mₑ. At the edge's own wavevector, the next band of its spin lies 0.06 eV higher. Among the states within 0.1 eV of the edge, that vertical distance falls to zero. The other spin's edge lies about 1.64 eV higher.", "Holes, whose edge lies at the zone-boundary point k = (0, 0, 0.5): 92 mₑ along c, 110 along b and 150 along a, with a harmonic mean of 110. Their density-of-states mass, that of one band with both spins which would hold as many carriers as all their valleys do, is 18.1 mₑ. At the edge's own wavevector, the next band of its spin lies 0.08 eV lower. Among the states within 0.1 eV of the edge, that vertical distance falls to about 0.01 eV. The other spin's edge lies about 2.76 eV lower.", "The gap of these bands, 0.98 eV, is well under HSE06's, 3.63, so their edges may be other states than the real ones, or have other shapes.", "The remaining notes are on the crystal's structure and ground state.", "The ground state's moments on plutonium are the spins alone, without the orbital moments that spin–orbit coupling brings. The real moments on plutonium, and their order, may be quite different, or they may vanish.", "The magnetic order is undecided, since the lowest states are too close to rank with confidence."], "on_the_method": {"known_error": "We have no test on magnets or on bands as narrow as its electrons' and holes', whose masses depend strongly on the functional, and whose real carriers often hop as small polarons."}}, "run_times": {"this_property": ["r²SCAN single point with band energies, 5 runs (32 atoms, 120 k-points, spin-polarised): from 88 s (bands at 1 k-point) to 3.0 min (bands at 320 k-points) on 16 vCPUs (AMD EPYC), summing to 11 min.", "BoltzTraP2, band interpolation and Boltzmann transport (32 atoms, 8 bands, 53 irreducible k-points): 4 s on 4 vCPUs (Intel Xeon).", "Together these used 2.9 vCPU-hours."]}}